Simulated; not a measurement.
{"title": "Dissociative adsorption, on bare anatase TiO₂(101): GaMe₃ dissociates at its bond to Me", "sort": "dissociative adsorption", "process": "Steps of this sort occur in chemical vapour and atomic layer deposition. These molecules and this surface are one of many combinations that were calculated for comparison, and need not be a working process.", "equation": "GaMe₃ → GaMe₂* + Me*", "notation": "A star marks what is bound to the surface. Me is methyl.", "surface": "bare anatase TiO₂(101)", "molecules": ["GaMe₃, trimethylgallium (TMGa)"], "series": [{"series": "on several surfaces: GaMe₃ dissociates at its bond to Me", "what_changes": "the surface", "here": "bare anatase TiO₂(101)"}, {"series": "on bare anatase TiO₂(101): MMe₃ dissociates at its bond to Me", "what_changes": "the central atom M", "here": "Ga"}], "method": {"slab": "The slab was cut from the bulk crystal, with 4 corrugated layers, of which the lowest is held. Its back is bare and relaxed. The cell has r²SCAN+rVV10's own lattice constants. For this record DFT relaxed all but the 36 held atoms of the slab's 144 (Ti₄₈O₉₆), in a periodic cell of 11.33 by 10.25 Å at 90° (1.16 nm²) that is 30 Å high. Any DFT that went into making the slab beforehand, as for its lattice constants, was done in our DFT code, another plane-wave PAW code.", "dft": "Plane-wave PAW DFT in VASP 6.6.1, with a cutoff of 500 eV, the Γ point alone, Gaussian smearing of 0.01 eV and a dipole correction. Each gas is one molecule in a box, at the same cutoff. The PAW datasets are VASP's C_GW_new, Ga_d, H_GW, O_GW_new and Ti_sv_GW, whose projectors are applied in real space on slabs. Structures were converged on r²SCAN+rVV10's own forces, to 0.03 eV/Å unless a doubt says otherwise, by our optimiser, in which a learned potential only chooses the next point. Each energy is then a single point from a fresh start, with its total moment held at a whole number. Where a closed shell on a slab had orbitals that polarise easily, or a narrow gap, a start with opposed moments was tried too, and a triplet if that won, if the gap was narrow or, in r²SCAN+rVV10, if one atom had filled and empty levels close together. A molecule with a small gap was tried at other total moments. Other methods began from r²SCAN+rVV10's moments, and on a slab kept an open shell's total. The lowest state is given, and that search can miss a lower one. The values in HSE06-D3(BJ), rev-vdW-DF2 and RPBE are such single points on r²SCAN+rVV10's structures, and not those methods' own minima or saddles. RPBE has no dispersion term, so can put a state that dispersion binds, as it does a large adsorbed molecule, far too high. The values on a finer k-mesh are single points on the same structures. Short launches in RPBE start each run, seed its spins, and print the charges of r²SCAN+rVV10's orbitals, which they then hold still. Their energies and forces, of which VASP can warn, aren't used.", "search": "Paths were searched with the potential PET-MAD (PET-MAD-S 1.6, learned from r²SCAN without spin), with D3(BJ) added. From 10 choices of reacting atoms it relaxed 210 poses with the bonds half made, tried to climb from 32 of them to saddles, and drove the bonds from 20 other starts, and found 30 paths, repeats included. The choices were of these sorts: with the molecule's Ga brought to an O atom bonded to two Ti, and its C to a Ti atom bonded to five O, across the bond between those; with the molecule's Ga brought to an O atom bonded to two Ti, and its C to a Ti atom bonded to five O; with the molecule's Ga brought to an O atom bonded to three Ti, and its C to a Ti atom bonded to five O, across the bond between those; with the molecule's Ga brought to an O atom bonded to three Ti, and its C to a Ti atom bonded to five O. A second learned potential made 150 further searches for saddles and relaxed 200 poses of the adsorbed gas. 3 of the lowest paths were then tried in DFT. The record gives one that runs downhill from the gas if there is one, and otherwise the lowest, preferring those without side reactions. Each saddle has a negative curvature in DFT, and was followed down on both sides. A lower path, or another reaction altogether, may exist. Any barrier between the gas and the path's start wasn't searched for in DFT.", "zero_point_terms": "They are harmonic, from the vibrations of 20 atoms at and around the reacting bonds, with all the others held. Each is for r²SCAN+rVV10's own states, and needn't suit a method whose value is between others. DFT's are from central differences of 0.03 Å, which soften the turning of an X–H, so that a free H₂'s or HF's reads up to about 200i cm⁻¹. "}, "known_errors": ["This sort of step missed our check against measurements. Against 2 measured activation energies of water's and methanol's sticking on Si(001), with zero-point terms added, r²SCAN+rVV10 was off by 0.45 eV on average (123% of their mean size), and too low in each. On the same structures the error was 0.27 eV (74%) in HSE06-D3(BJ), 0.33 eV (92%) in rev-vdW-DF2, 0.15 eV (40%) in RPBE. An apparent activation energy of sticking is only a rough measure of the saddle's energy from the gas. No precursor was checked. These checks, and any counts of repeated searches, are from calculations in our DFT code, another code. On our DFT code's structures for 81 cases, VASP's barriers and energies differed from that code's by a mean 0.016 eV in r²SCAN+rVV10 (1.4% of their mean size), by 0.009 eV or less in HSE06-D3(BJ) and RPBE (under 1%), and by 0.031 eV in rev-vdW-DF2 (3%). In the 38 quickest of 64 cases that were repeated whole, r²SCAN+rVV10's values differed by a median 0.013 eV (1%). But three of those searches ended with another path or site, and had values up to fourfold, or 1.5 eV, apart.", "In 97 random steps of this kind, searched with one potential, a second search with twice the tries found a path more than 0.1 eV lower, or one with no barrier, in 16, where barriers averaged 0.9 eV. Three slower ones hadn't ended, and neither search can find a mechanism that wasn't among its routes.", "In our DFT code, a finer k-mesh moved barriers and reaction energies by under 0.01 eV on average (under 1%), and by 0.17 eV at most.", "Energies are electronic ones, extrapolated to no smearing, with no zero-point, thermal or entropy terms and no spin–orbit coupling. They hold for this slab and coverage, and the slab's size wasn't varied for this case."], "doubts": ["Some of these results are doubtful; see the notes after them."], "reacting_bonds": {"site_and_mechanism": "with the molecule's Ga brought to an O atom bonded to two Ti, and its C to a Ti atom bonded to five O, across the bond between those", "bonds_to_form": ["Ga145–O139", "C146–Ti133"], "bonds_to_break": ["Ga145–C146"], "bonds_free_to_break_or_stay": ["O139–Ti133"]}, "outcome": "One saddle was found on the path.", "values": [{"quantity": "barrier", "definition": "The energy of the saddle less that of the path's start.", "eV": {"r²SCAN+rVV10": 0.39, "HSE06-D3(BJ)": 0.27, "rev-vdW-DF2": 0.35, "RPBE": 0.26, "r²SCAN+rVV10 on a finer k-mesh": 0.39}, "agreement": "The slab's 3 methods with dispersion span 0.12 eV, or 31% of r²SCAN+rVV10's value.", "zero_point_term_to_add_eV": {"r²SCAN+rVV10": -0.03}}, {"quantity": "saddle's energy from the gas", "definition": "The energy of the saddle less that of the reactants apart. It's negative where the saddle lies below the gas's level.", "eV": {"r²SCAN+rVV10": -0.75, "HSE06-D3(BJ)": -0.93, "rev-vdW-DF2": -0.54, "RPBE": 0.53, "r²SCAN+rVV10 on a finer k-mesh": -0.74}, "agreement": "The slab's 3 methods with dispersion agree on the sign, and span 0.39 eV, or 52% of r²SCAN+rVV10's value. RPBE, without dispersion, has the opposite sign to r²SCAN+rVV10.", "zero_point_term_to_add_eV": {"r²SCAN+rVV10": 0.02}}, {"quantity": "reverse barrier", "definition": "The energy of the saddle less that of the path's end.", "eV": {"r²SCAN+rVV10": 0.27, "HSE06-D3(BJ)": 0.16, "rev-vdW-DF2": 0.22, "RPBE": 0.07, "r²SCAN+rVV10 on a finer k-mesh": 0.28}, "agreement": "The slab's 3 methods with dispersion span 0.11 eV, or 41% of r²SCAN+rVV10's value.", "zero_point_term_to_add_eV": {"r²SCAN+rVV10": -0.02}}, {"quantity": "largest rise", "definition": "Each method's own largest rise from one state to a later one, between the reactants and the products, among the states that it calculated. In r²SCAN+rVV10 it's from the path's start to the saddle.", "eV": {"r²SCAN+rVV10": 0.39, "HSE06-D3(BJ)": 0.27, "rev-vdW-DF2": 0.35, "RPBE": 0.53, "r²SCAN+rVV10 on a finer k-mesh": 0.39}, "agreement": "The slab's 3 methods with dispersion span 0.12 eV, or 31% of r²SCAN+rVV10's value.", "zero_point_term_to_add_eV": {"r²SCAN+rVV10": -0.03}}, {"quantity": "adsorption energy", "definition": "The energy of the path's start less that of the reactants apart. It's negative where the gas binds, before it reacts. Only places near the reacting sites were searched.", "eV": {"r²SCAN+rVV10": -1.14, "HSE06-D3(BJ)": -1.2, "rev-vdW-DF2": -0.88, "RPBE": 0.27, "r²SCAN+rVV10 on a finer k-mesh": -1.14}, "agreement": "The slab's 3 methods with dispersion agree on the sign, and span 0.32 eV, or 28% of r²SCAN+rVV10's value. RPBE, without dispersion, has the opposite sign to r²SCAN+rVV10.", "zero_point_term_to_add_eV": {"r²SCAN+rVV10": 0.05}}, {"quantity": "reaction energy", "definition": "The energy of the path's end less that of the reactants apart. It's negative where the step releases energy. The product is the minimum in which this path ends, and may not be the lowest.", "eV": {"r²SCAN+rVV10": -1.02, "HSE06-D3(BJ)": -1.1, "rev-vdW-DF2": -0.75, "RPBE": 0.46, "r²SCAN+rVV10 on a finer k-mesh": -1.02}, "agreement": "The slab's 3 methods with dispersion agree on the sign, and span 0.35 eV, or 34% of r²SCAN+rVV10's value. RPBE, without dispersion, has the opposite sign to r²SCAN+rVV10.", "zero_point_term_to_add_eV": {"r²SCAN+rVV10": 0.04}}, {"quantity": "reaction energy to the lowest product found", "definition": "The same equation's energy, to the lowest product of a separate search over sites and conformers, which a learned potential proposed and DFT relaxed. No path to that product was calculated. This case's series take this value. Its route or site, before it relaxed: with the molecule's Ga brought to an O atom bonded to two Ti, and its C to a Ti atom bonded to five O. In it Ti135 is bonded to O141, O131, O129, C150, O122 and O111; O139 is bonded to Ti133, Ti115 and Ga145; Ga145 is bonded to C146, C154, O139 and O142; C150 is bonded to H152, H151, H153 and Ti135. It's the lower of the two in r²SCAN+rVV10, but in RPBE the product of the plain reaction energy lies lower.", "eV": {"r²SCAN+rVV10": -1.1, "HSE06-D3(BJ)": -1.16, "rev-vdW-DF2": -0.75, "RPBE": 0.56, "r²SCAN+rVV10 on a finer k-mesh": -1.11}, "agreement": "The slab's 3 methods with dispersion agree on the sign, and span 0.41 eV, or 37% of r²SCAN+rVV10's value. RPBE, without dispersion, has the opposite sign to r²SCAN+rVV10."}], "rate_constants": {"about": "log₁₀ of rates in s⁻¹ over one saddle at one site, by harmonic transition-state theory. Each takes its method's energies, and r²SCAN+rVV10's quantum vibrations of the atoms that the zero-point terms cover, with those under 50 cm⁻¹ raised to that. The spread is that of the methods with dispersion. It isn't the whole error, since tunnelling, other paths, anharmonic motion and the other atoms' entropy are left out. None is given where a barrier is too low for the theory, or from a molecule that the method binds by under 3kT. They haven't been checked against measurements, and aren't rates of growth or etching.", "tables": [{"of": "From the gas over the saddle. It's for a free site and an ideal gas at 1 Torr, and holds while adsorbed molecules mostly desorb again. None is given where they would mostly fill the site.", "rates": [{"celsius": 400, "log10_per_second": {"r²SCAN+rVV10": null, "HSE06-D3(BJ)": null, "rev-vdW-DF2": 4.2, "RPBE": -3.8}}]}, {"of": "From the path's start over the saddle. The molecule can desorb instead, so this doesn't rank gases by how readily they react.", "rates": [{"celsius": 100, "log10_per_second": {"r²SCAN+rVV10": 8.2, "HSE06-D3(BJ)": 9.9, "rev-vdW-DF2": 8.8, "RPBE": null}, "spread_in_decades": 1.7}, {"celsius": 200, "log10_per_second": {"r²SCAN+rVV10": 9.3, "HSE06-D3(BJ)": 10.6, "rev-vdW-DF2": 9.8, "RPBE": null}, "spread_in_decades": 1.3}, {"celsius": 300, "log10_per_second": {"r²SCAN+rVV10": 10.0, "HSE06-D3(BJ)": 11.1, "rev-vdW-DF2": 10.4, "RPBE": null}, "spread_in_decades": 1.1}, {"celsius": 400, "log10_per_second": {"r²SCAN+rVV10": 10.5, "HSE06-D3(BJ)": 11.5, "rev-vdW-DF2": 10.9, "RPBE": null}, "spread_in_decades": 1.0}]}, {"of": "Backwards from the path's end over the saddle.", "rates": [{"celsius": 100, "log10_per_second": {"r²SCAN+rVV10": 9.7, "HSE06-D3(BJ)": 11.2, "rev-vdW-DF2": 10.5, "RPBE": null}, "spread_in_decades": 1.5}, {"celsius": 200, "log10_per_second": {"r²SCAN+rVV10": 10.5, "HSE06-D3(BJ)": 11.7, "rev-vdW-DF2": 11.1, "RPBE": null}, "spread_in_decades": 1.2}, {"celsius": 300, "log10_per_second": {"r²SCAN+rVV10": 11.0, "HSE06-D3(BJ)": 12.0, "rev-vdW-DF2": 11.5, "RPBE": null}, "spread_in_decades": 1.0}, {"celsius": 400, "log10_per_second": {"r²SCAN+rVV10": 11.4, "HSE06-D3(BJ)": 12.2, "rev-vdW-DF2": 11.8, "RPBE": null}, "spread_in_decades": 0.8}]}]}, "notes": ["Where two minima follow each other on the path, the saddle between them wasn't located. They can differ in conformation or in bonding.", "The first search's path had its top at -0.75 eV from the reactants apart in r²SCAN+rVV10, and a saddle at which none of the step's bonds was clearly changing. So the search was repeated from another seed. That gave a path whose saddles and end reach -0.75 eV, and whose last energy, with any further reactions, is -1.02 eV. It was less sound or not clearly better, so this record gives the first. The first's last energy is -1.02 eV.", "HSE06-D3(BJ)'s exact exchange is on VASP's coarser grid (PRECFOCK = Fast). "], "states": {"about": "All of these are r²SCAN+rVV10's, unless a key names another method. An atom's number is its place in the cell, and a bonded neighbour is any atom within about 1.3 times the sum of the covalent radii, which at a saddle can be a mere contact. Energies count from the surface before the step, with any arriving gas far away. An imaginary wavenumber is from DFT's curvature along a direction that the optimiser's model gave, so its size is roughly a lower limit. A slab's gap and edges are those of the whole thin slab at its k-points, surface states and underside included, so they aren't the material's own. Where a molecule has no bound empty level, its LUMO is a state of its box. The dipole is the whole cell's, and is positive where its positive end is on top. Bader's charges are from VASP's smooth valence density, in basins that critic2 found, and in tests lay up to 0.23 e from those of our DFT code (about 6% of Si's, and 10% of H's). ", "in_order": [{"state": "the surface before the step", "is": "a minimum", "lengths_Å": {"O139–Ti133": 1.82}, "bonded_neighbours_Å": {"Ti133": "O109 1.77, O139 1.82, O128 1.97, O127 1.97, O123 2.03", "O139": "Ti133 1.82, Ti115 1.83"}, "bader_charges_e": {"Ti133": 2.27, "O139": -1.03}, "gap_eV": {"r²SCAN+rVV10": 2.89, "HSE06-D3(BJ)": 4.04}, "band_edges_from_the_vacuum_eV": {"r²SCAN+rVV10": {"highest_filled": -7.86, "lowest_empty": -4.97}, "HSE06-D3(BJ)": {"highest_filled": -8.58, "lowest_empty": -4.55}}, "dipole_e_Å": 0.0}, {"state": "the arriving gas", "is": "a molecule of GaC₃H₉", "lengths_Å": {"Ga145–C146": 1.96}, "bonded_neighbours_Å": {"Ga145": "C146 1.96, C154 1.96, C150 1.96", "C146": "H149 1.09, H147 1.09, H148 1.10, Ga145 1.96"}, "bader_charges_e": {"Ga145": 1.25, "C146": -0.35}, "homo_lumo_gap_eV": {"r²SCAN+rVV10": 5.4, "HSE06-D3(BJ)": 6.14}}, {"state": "the path's start", "is": "a minimum", "energy_eV": -1.14, "lengths_Å": {"Ga145–O139": 2.13, "C146–Ti133": 3.77, "Ga145–C146": 1.97, "O139–Ti133": 1.86}, "bonded_neighbours_Å": {"Ti133": "O109 1.77, O139 1.86, O127 1.96, O128 1.96, O123 2.01", "O139": "Ti133 1.86, Ti115 1.90, Ga145 2.13", "Ga145": "C146 1.97, C150 1.99, C154 1.99, O139 2.13", "C146": "H147 1.09, H148 1.10, H149 1.10, Ga145 1.97"}, "bader_charges_e": {"Ti133": 2.29, "O139": -1.14, "Ga145": 1.35, "C146": -0.39, "sum over the atoms from the gas": 0.02}, "gap_eV": {"r²SCAN+rVV10": 1.33, "HSE06-D3(BJ)": 2.27}, "dipole_e_Å": -0.07}, {"state": "intermediate 1", "is": "a minimum", "energy_eV": -1.02, "lengths_Å": {"Ga145–O139": 2.02, "C146–Ti133": 2.51, "Ga145–C146": 2.09, "O139–Ti133": 1.91}}, {"state": "the saddle", "is": "a saddle", "energy_eV": -0.75, "lengths_Å": {"Ga145–O139": 1.87, "C146–Ti133": 2.14, "Ga145–C146": 2.83, "O139–Ti133": 1.99}, "angles_deg": {"C146–Ga145–O139": 68, "Ti133–O139–Ga145": 123, "Ga145–C146–Ti133": 85, "O139–Ti133–C146": 83}, "bonded_neighbours_Å": {"Ti133": "O123 1.95, O128 1.96, O127 1.96, O139 1.99, O109 2.05, C146 2.14", "O139": "Ga145 1.87, Ti115 1.89, Ti133 1.99", "Ga145": "O139 1.87, C150 1.94, C154 1.94", "C146": "H148 1.10, H149 1.10, H147 1.10, Ti133 2.14"}, "bader_charges_e": {"Ti133": 2.27, "O139": -1.22, "Ga145": 1.42, "C146": -0.34, "sum over the atoms from the gas": 0.3}, "gap_eV": {"r²SCAN+rVV10": 1.95, "HSE06-D3(BJ)": 3.0}, "dipole_e_Å": 0.42}, {"state": "the path's end", "is": "a minimum", "energy_eV": -1.02, "lengths_Å": {"Ga145–O139": 1.95, "C146–Ti133": 2.08, "Ga145–C146": 3.95, "O139–Ti133": 1.95}, "bonded_neighbours_Å": {"Ti133": "O139 1.95, O127 1.97, O128 1.97, O123 2.00, O109 2.17, C146 2.08", "O139": "Ti115 1.92, Ti133 1.95, Ga145 1.95", "Ga145": "C150 1.95, C154 1.95, O139 1.95, O129 2.12", "C146": "H148 1.09, H147 1.09, H149 1.10, Ti133 2.08"}, "bader_charges_e": {"Ti133": 2.25, "O139": -1.21, "Ga145": 1.45, "C146": -0.43, "sum over the atoms from the gas": 0.34}, "gap_eV": {"r²SCAN+rVV10": 1.81, "HSE06-D3(BJ)": 2.88}, "dipole_e_Å": 0.24, "other_bonds_since_the_reactants": "O129–Ga145 formed, and O109–Ti133 lengthened by over a fifth"}]}, "structures": {"about": "Positions in Å of the reacting groups and the atoms that hold them, with the vacuum along +z. The slab is periodic in its plane, so two bonded atoms may be printed a cell apart. The minima and saddles are r²SCAN+rVV10's.", "the path's start": "O109 1.89 1.98 16.42; Ti115 1.89 3.88 17.30; O123 1.89 -0.90 17.41; O127 0.00 0.55 18.16; O128 3.77 0.55 18.16; O129 1.89 5.67 18.08; Ti133 1.89 1.05 17.92; O139 1.89 2.70 18.78; Ga145 1.88 3.57 20.73; C146 1.86 1.80 21.61; H147 1.83 1.88 22.70; H148 2.76 1.23 21.35; H149 0.98 1.23 21.30; C150 3.53 4.68 20.66; H151 4.00 4.78 21.64; H152 3.28 5.71 20.35; H153 4.30 4.23 20.01; C154 0.24 4.69 20.64; H155 -0.25 4.80 21.62; H156 0.51 5.72 20.35; H157 -0.51 4.26 19.98", "the saddle": "O109 1.88 2.06 16.52; Ti115 1.89 3.81 17.30; O123 1.89 -0.88 17.41; O127 -0.04 0.53 18.14; O128 3.81 0.53 18.15; O129 1.89 5.67 18.20; Ti133 1.89 0.89 18.21; O139 1.89 2.77 18.87; Ga145 1.88 3.23 20.69; C146 1.87 0.42 20.30; H147 0.98 0.80 20.82; H148 2.79 0.71 20.82; H149 1.81 -0.67 20.33; C150 3.67 3.52 21.36; H151 3.77 3.15 22.38; H152 3.87 4.60 21.38; H153 4.41 3.04 20.72; C154 0.09 3.62 21.32; H155 -0.06 3.21 22.33; H156 -0.03 4.70 21.39; H157 -0.66 3.21 20.65", "the path's end": "O109 1.89 2.06 16.48; Ti115 1.89 3.75 17.21; O123 1.89 -0.85 17.47; O127 -0.04 0.56 18.17; O128 3.81 0.56 18.17; O129 1.89 5.60 18.38; Ti133 1.89 0.95 18.35; O139 1.89 2.83 18.89; Ga145 1.88 4.36 20.10; C146 1.89 0.42 20.36; H147 0.99 0.83 20.84; H148 2.78 0.83 20.84; H149 1.88 -0.67 20.44; C150 3.67 4.66 20.82; H151 3.69 4.32 21.86; H152 3.93 5.72 20.83; H153 4.44 4.09 20.28; C154 0.09 4.65 20.82; H155 0.08 4.33 21.86; H156 -0.17 5.72 20.82; H157 -0.67 4.08 20.28"}, "notes_on_the_results": {"doubts": ["At the saddle none of the step's own bonds is clearly forming or breaking: each is either well beyond a bond's length or little changed by the unstable mode, in which H151 moves most. So it's either a very loose saddle or that of another motion on the way, such as a group's turning. Values that rest on it are this path's, and a better path may lie lower."]}, "run_times": ["search for the step's paths with the learned potential PET-MAD and D3(BJ), 2 runs (157 atoms): 7,199 to 8,749 s each on 16 vCPUs (AMD EPYC).", "first guesses at the step's saddles with the learned potential PET-MAD and D3(BJ), 2 runs (157 atoms): 426 to 487 s each on 16 vCPUs (AMD EPYC, Intel Xeon).", "searches for saddles and their ends with a learned potential, and not DFT, 6 runs (157 atoms): 10 to 336 s each on one shared H100.", "turning groups about their bonds, with no energies, 2 runs: 2 s each on 4 vCPUs (AMD EPYC, Intel Xeon).", "relaxations with a learned potential, and not DFT, 3 runs (157 atoms): 19 to 46 s each on one shared H100.", "checks of the proposed structures with the learned potential PET-MAD and D3(BJ), 3 runs (157 atoms): 30 to 350 s each on 8 vCPUs (AMD EPYC, Intel Xeon).", "r²SCAN+rVV10 relaxation in VASP, with the learned potential PET-MAD choosing the steps, 13 runs (144 to 157 atoms): 927 to 24,490 s each on 32 vCPUs (AMD EPYC, Intel Xeon).", "r²SCAN+rVV10 single point in VASP, after a rough start in RPBE, 27 runs (144 to 157 atoms): 483 to 1,973 s each on 32 vCPUs (AMD EPYC, Intel Xeon).", "r²SCAN+rVV10 relaxation of a molecule in VASP, with the learned potential PET-MAD choosing the steps (13 atoms): 440 s on 8 vCPUs (AMD EPYC).", "r²SCAN+rVV10 single point of a molecule in VASP, after a rough start in RPBE, 2 runs (13 atoms): 138 to 241 s each on 8 vCPUs (AMD EPYC, Intel Xeon).", "r²SCAN+rVV10 search for saddles and their ends in VASP, with the learned potential PET-MAD choosing the steps, 2 runs (157 atoms): 58,788 to 70,761 s each on 32 vCPUs (Intel Xeon).", "search for the lowest product with the learned potential PET-MAD and D3(BJ) (157 atoms): 1,366 s on 16 vCPUs (AMD EPYC).", "rev-vdW-DF2 single point in VASP, after a rough start in RPBE, 8 runs (144 to 157 atoms): 391 to 803 s each on 16 vCPUs (AMD EPYC, Intel Xeon).", "RPBE single point in VASP, after a rough start in RPBE, 8 runs (144 to 157 atoms): 371 to 740 s each on 16 vCPUs (AMD EPYC, Intel Xeon).", "HSE06-D3(BJ) single point in VASP, after a rough start in RPBE, 8 runs (144 to 157 atoms): 2,506 to 7,453 s each on 32 vCPUs (AMD EPYC, Intel Xeon).", "rev-vdW-DF2 single point of a molecule in VASP, after a rough start in RPBE (13 atoms): 92 s on 8 vCPUs (AMD EPYC).", "RPBE single point of a molecule in VASP, after a rough start in RPBE (13 atoms): 66 s on 8 vCPUs (Intel Xeon).", "HSE06-D3(BJ) single point of a molecule in VASP, after a rough start in RPBE (13 atoms): 95 s on 8 vCPUs (Intel Xeon).", "r²SCAN+rVV10 force constants by finite differences in VASP, 7 runs (144 to 157 atoms): 7,558 to 26,392 s each on 32 vCPUs (AMD EPYC, Intel Xeon).", "r²SCAN+rVV10 force constants by finite differences in VASP (13 atoms): 6,270 s on 8 vCPUs (Intel Xeon)."]}